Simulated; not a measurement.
{"formula": "K3NaCu2P2", "space_group": "Pm", "property": "refractive index and optical absorption", "method": {"name": "r²SCAN by independent particles, moved to HSE06's gap, without excitons, local fields, phonons or spin–orbit coupling", "program": "dft", "known_error": "In our tests on 54 crystals with direct gaps over 1.2 eV, it missed the refractive index measured below the gap by 3% on average, while Abbe numbers were about a quarter too high, and absorption near the edge was often only half the measured."}, "notes": ["The onsets share the error of HSE06's gap. In our tests on 80 compounds of Cu or Ag, HSE06 missed the measured gap by 0.35 eV on average, and was usually too narrow.", "The remaining notes are on the crystal's structure and ground state.", "The gap in r²SCAN is typically 20 to 30% too narrow, by our tests."], "caution": "Some of these results are doubtful; see the notes after them.", "values": {"refractive_index_at_long_wavelengths": 2.5, "electronic_permittivity": 6.27, "refractive_index_at_589_nm": 3.17, "refractive_index_at_589_nm_by_polarisation": {"at 37° from a": 2.51, "at 52° from c": 3.0, "along b": 3.98}, "birefringence_at_long_wavelengths": 0.499, "birefringence_at_589_nm": 1.471, "abbe_number": null, "onset_of_direct_absorption_at_1_per_μm_eV": 2.0, "onset_above_band_gap_eV": 0.34, "onset_of_direct_absorption_at_10_per_μm_eV": 2.3, "direct_absorption_at_589_nm_per_μm": 4.7, "efficiency_of_an_ideal_solar_cell_0.5_μm_thick_by_direct_absorption_percent": 18.4}, "structure": {"cell": {"a": 5.987, "b": 5.509, "c": 6.172, "beta": 104.57}, "sites": [["K", "1a", 0, 0, 0], ["K", "1a", 0.3521, 0, 0.6761], ["K", "1b", 0.0824, 0.5, 0.3745], ["Na", "1b", 0.7089, 0.5, 0.6783], ["Cu", "2c", 0.5503, 0.2462, 0.2019], ["P", "1a", 0.78, 0, 0.4471], ["P", "1b", 0.3443, 0.5, 0.9498]], "relaxed_in": "r²SCAN", "starting_structure": "a calculated one from the Open Quantum Materials Database"}, "ground_state": {"method": "r²SCAN", "program": "dft", "energy_above_hull_meV_per_atom": 18, "magnetic_order": "none"}, "notes_on_the_results": {"notes": ["Every transition is moved up by 0.57 eV, which makes the least direct gap 1.95 eV, as in HSE06. The band gap in HSE06 is 1.67 eV, and without phonons nothing is absorbed between the two.", "The transition across r²SCAN's least direct gap, at Γ, is weak: its Kane energy 2|p|²/m is 0.18 eV, as a mean over polarisations. The first transition at that point whose mean Kane energy is 1 eV or more lies 0.06 eV higher.", "Some polarisation reaches 1 per μm at 1.99 eV, and at 2.21 eV all of them do, a spread of 0.22 eV. The first polarisation lies along b and the last perpendicular to the bc plane, 90° apart.", "Up to 9 eV, the mean ε₂, smoothed by 0.1 eV, has peaks of 5.7 at 2.6 eV and 8.2 at 4.1 eV.", "Light of 589 nm lies above the direct gap, so the index there is the real part of a complex one, which we haven't tested and which can change fast with the wavelength. The mean index rises by 0.3337 from 656 to 486 nm, for an Abbe number of 6.5, which doesn't count, since the crystal absorbs at or near those wavelengths.", "The mean indices, the absorption, its onsets and the efficiency are from n and k averaged over the three principal polarisations, whose permittivities are the eigenvalues of the complex tensor. The electronic permittivity is the mean of those eigenvalues in the static limit, and so needn't be the mean index squared. At 589 nm the three polarisations have indices of 2.51, 3.00 and 3.98, and coefficients 4πk/λ of 1.5, 0.55 and 12 per μm. The onsets that are given for single polarisations are for linear ones, which needn't be these. Where the polarisations differ much, a real film or powder can be far from their mean, depending on its grains' size and orientation.", "Sunlight (AM1.5G) offers 23.5 mA/cm² above the band gap of 1.67 eV, of which a film 500 nm thick on a mirror, with no reflection at its front, absorbs 14.8 by direct transitions. With only the radiative loss of a perfect absorber with that gap, a film's efficiency would be 18.4%."]}, "run_times": {"this_property": ["HSE06 single point with band energies (8 atoms, 80 k-points, bands at 4 k-points): 23 s on 16 vCPUs (Intel Xeon).", "r²SCAN single point with independent-particle optics (8 atoms, 90 k-points, 79 bands, k·p interpolation between the k-points): 50 s on 4 vCPUs (Intel Xeon).", "r²SCAN single point with independent-particle optics (8 atoms, 90 k-points, 1 k-point for the optics, 13 empty bands): 25 s on 4 vCPUs (Intel Xeon).", "Together these used 11 vCPU-minutes."]}}